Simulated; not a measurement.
{"material": "amorphous La₀.₆Y₀.₄O₁.₅ on GaN", "family": "amorphous insulators on GaN and silicon carbide", "design": {"channel": "GaN", "host": "La", "guest": "Y", "share": 0.4, "nitrogen": 0}, "what": "one periodic stack of amorphous La₀.₆Y₀.₄O₁.₅ and GaN(0001), with two interfaces", "formula": "Ga120La24Y16H18N120O69", "method": "Quenched from the melt with the learned potential PET-MAD, and partly relaxed in r²SCAN with the channel's inner planes held. The barriers use this stack's line-up, HSE06 edges for the channel, and dielectric-dependent PBE0 edges for the vibrating glass. The channel is two mirrored halves, whose backs are capped with hydrogen and face each other across a gap.", "check_against_measurements": {"summary": "Barriers for holes were compared with 18 photoemission values from three groups, mostly of simple oxides on GaN. A change of insulator within one group's values was 0.63 eV off, against 1.03 eV for predicting no change, but among the metal oxides alone it was hardly better than predicting no change. Barriers for electrons failed the same check (1.6 eV off, no better than no change), and oxynitrides, the interface's own dipole and the other properties are unchecked.", "properties": {"barrier for holes": {"bar": "missed, with an error in a change of 0.63 eV, where 0.5 was allowed and predicting no change gives 1.03", "least_change_taken_as_resolved": "0.65 eV"}}, "failed": {"barrier for electrons": "an error in a change of 1.63 eV, against a bar of 0.50 and 1.60 for predicting no change"}}, "known_limit": "Against 12 measured cases on GaN and SiC, ten of this method's conduction edges were within about 0.8 eV, as often high as low. MgO's was about 3 eV too low, and that of an oxide of Al and Ti 1.5 eV too high. So a change in the barrier for electrons between insulators was no better than predicting none.", "caveats": ["By our own rule, a cell is partly crystallised if its cations' strongest Bragg peak is over half a perfect crystal's. Glassy ones have 0.15 to 0.4 of it, and some lie between.", "The hybrid's gaps of these glasses can miss those of real films by about 2 eV either way. Silica's is 9.9 eV against a measured 8.9 (Afanas'ev and Stesmans, 2000), and MgO's barriers on GaN are 2.3 eV for holes and 0.1 for electrons, against a measured 1.2 and 2.8 (Supardan and colleagues, 2019)."], "against_photoemission": "This very pair wasn't compared. In the check's La₂O₃ on GaN, the barrier for holes is 0.97 eV below one group's measured value. This design may miss by another amount.", "quench_ps": 13.8, "partly_crystallised": false, "strongest_bragg_peak_of_the_cations": 0.277, "barriers_ev": {"electrons": 1.753, "holes": 0.391}, "r2scan_gap_at_one_k_point_ev": 2.182, "largest_force_left_ev_angstrom": 0.045, "structure_from_learned_potential": {"lattice_angstrom": [[9.567, 5.524, 0.0], [-9.567, 5.524, 0.0], [0.0, 0.0, 49.684]], "sites_fractional": [["Ga", 0.0066, 0.499, 0.5657], ["Ga", 0.1678, 0.8314, 0.5637], ["Ga", 0.9986, 0.0005, 0.5652], ["Ga", 0.1693, 0.3329, 0.5653], ["Ga", 0.3374, 0.6641, 0.5659], ["Ga", 0.3336, 0.167, 0.5662], ["Ga", 0.506, 0.5034, 0.5658], ["Ga", 0.6701, 0.8359, 0.5547], ["Ga", 0.5013, 0.0033, 0.5568], ["Ga", 0.6723, 0.341, 0.5678], ["Ga", 0.8421, 0.6707, 0.566], ["Ga", 0.8302, 0.1636, 0.5671], ["N", 0.1718, 0.665, 0.5519], ["N", 0.3338, 0.001, 0.551], ["N", 0.1676, 0.1653, 0.5523], ["N", 0.3379, 0.5, 0.5519], ["N", 0.501, 0.8348, 0.5508], ["N", 0.5032, 0.3344, 0.5531], ["N", 0.6734, 0.6693, 0.5513], ["N", 0.8351, 0.0045, 0.5505], ["N", 0.6685, 0.1719, 0.5524], ["N", 0.8389, 0.5023, 0.5528], ["N", 0.003, 0.8358, 0.5514], ["N", 0.9985, 0.329, 0.5525], ["Ga", 0.1666, 0.6656, 0.5127], ["Ga", 0.3309, 0.0005, 0.5115], ["Ga", 0.1671, 0.1669, 0.513], ["Ga", 0.3336, 0.4993, 0.5129], ["Ga", 0.4973, 0.8316, 0.5104], ["Ga", 0.5005, 0.333, 0.5135], ["Ga", 0.6675, 0.6634, 0.5115], ["Ga", 0.8371, 0.004, 0.5112], ["Ga", 0.67, 0.1706, 0.5122], ["Ga", 0.8344, 0.5002, 0.5133], ["Ga", 0.9997, 0.8335, 0.5126], ["Ga", 0.0005, 0.3333, 0.5132], ["N", 0.0, 0.5, 0.4996], ["N", 0.1667, 0.8333, 0.4996], ["N", 0.0, 0.0, 0.4996], ["N", 0.1667, 0.3333, 0.4996], ["N", 0.3333, 0.6667, 0.4996], ["N", 0.3333, 0.1667, 0.4996], ["N", 0.5, 0.5, 0.4996], ["N", 0.6667, 0.8333, 0.4996], ["N", 0.5, 0.0, 0.4996], ["N", 0.6667, 0.3333, 0.4996], ["N", 0.8333, 0.6667, 0.4996], ["N", 0.8333, 0.1667, 0.4996], ["Ga", 0.0, 0.5, 0.4602], ["Ga", 0.1667, 0.8333, 0.4602], ["Ga", 0.0, 0.0, 0.4602], ["Ga", 0.1667, 0.3333, 0.4602], ["Ga", 0.3333, 0.6667, 0.4602], ["Ga", 0.3333, 0.1667, 0.4602], ["Ga", 0.5, 0.5, 0.4602], ["Ga", 0.6667, 0.8333, 0.4602], ["Ga", 0.5, 0.0, 0.4602], ["Ga", 0.6667, 0.3333, 0.4602], ["Ga", 0.8333, 0.6667, 0.4602], ["Ga", 0.8333, 0.1667, 0.4602], ["N", 0.1667, 0.6667, 0.4473], ["N", 0.3333, 1.0, 0.4473], ["N", 0.1667, 0.1667, 0.4473], ["N", 0.3333, 0.5, 0.4473], ["N", 0.5, 0.8333, 0.4473], ["N", 0.5, 0.3333, 0.4473], ["N", 0.6667, 0.6667, 0.4473], ["N", 0.8333, 1.0, 0.4473], ["N", 0.6667, 0.1667, 0.4473], ["N", 0.8333, 0.5, 0.4473], ["N", 0.0, 0.8333, 0.4473], ["N", 1.0, 0.3333, 0.4473], ["Ga", 0.1667, 0.6667, 0.4079], ["Ga", 0.3333, 1.0, 0.4079], ["Ga", 0.1667, 0.1667, 0.4079], ["Ga", 0.3333, 0.5, 0.4079], ["Ga", 0.5, 0.8333, 0.4079], ["Ga", 0.5, 0.3333, 0.4079], ["Ga", 0.6667, 0.6667, 0.4079], ["Ga", 0.8333, 1.0, 0.4079], ["Ga", 0.6667, 0.1667, 0.4079], ["Ga", 0.8333, 0.5, 0.4079], ["Ga", 0.0, 0.8333, 0.4079], ["Ga", 1.0, 0.3333, 0.4079], ["N", 0.0, 0.5, 0.395], ["N", 0.1667, 0.8333, 0.395], ["N", 0.0, 0.0, 0.395], ["N", 0.1667, 0.3333, 0.395], ["N", 0.3333, 0.6667, 0.395], ["N", 0.3333, 0.1667, 0.395], ["N", 0.5, 0.5, 0.395], ["N", 0.6667, 0.8333, 0.395], ["N", 0.5, 0.0, 0.395], ["N", 0.6667, 0.3333, 0.395], ["N", 0.8333, 0.6667, 0.395], ["N", 0.8333, 0.1667, 0.395], ["Ga", 0.0, 0.5, 0.3556], ["Ga", 0.1667, 0.8333, 0.3556], ["Ga", 0.0, 0.0, 0.3556], ["Ga", 0.1667, 0.3333, 0.3556], ["Ga", 0.3333, 0.6667, 0.3556], ["Ga", 0.3333, 0.1667, 0.3556], ["Ga", 0.5, 0.5, 0.3556], ["Ga", 0.6667, 0.8333, 0.3556], ["Ga", 0.5, 0.0, 0.3556], ["Ga", 0.6667, 0.3333, 0.3556], ["Ga", 0.8333, 0.6667, 0.3556], ["Ga", 0.8333, 0.1667, 0.3556], ["N", 0.1667, 0.6667, 0.3427], ["N", 0.3333, 1.0, 0.3427], ["N", 0.1667, 0.1667, 0.3427], ["N", 0.3333, 0.5, 0.3427], ["N", 0.5, 0.8333, 0.3427], ["N", 0.5, 0.3333, 0.3427], ["N", 0.6667, 0.6667, 0.3427], ["N", 0.8333, 1.0, 0.3427], ["N", 0.6667, 0.1667, 0.3427], ["N", 0.8333, 0.5, 0.3427], ["N", 0.0, 0.8333, 0.3427], ["N", 1.0, 0.3333, 0.3427], ["H", 0.3333, 1.0, 0.3222], ["H", 0.1667, 0.1667, 0.3222], ["H", 0.3333, 0.5, 0.3222], ["H", 0.5, 0.8333, 0.3222], ["H", 0.6667, 0.6667, 0.3222], ["H", 0.6667, 0.1667, 0.3222], ["H", 0.8333, 0.5, 0.3222], ["H", 0.0, 0.8333, 0.3222], ["H", 1.0, 0.3333, 0.3222], ["Ga", 0.0026, 0.4927, 0.998], ["Ga", 0.1684, 0.8313, 1.0], ["Ga", 0.0008, 0.9979, 0.007], ["Ga", 0.1658, 0.3299, 0.0002], ["Ga", 0.3341, 0.6644, 0.0072], ["Ga", 0.336, 0.1627, 0.9973], ["Ga", 0.5045, 0.503, 0.0003], ["Ga", 0.6696, 0.8281, 0.0012], ["Ga", 0.4984, 0.9939, 0.0005], ["Ga", 0.6677, 0.3323, 0.998], ["Ga", 0.836, 0.6626, 0.9989], ["Ga", 0.8343, 0.1661, 0.9979], ["N", 0.1657, 0.6631, 0.0131], ["N", 0.3339, 0.9985, 0.0128], ["N", 0.1706, 0.1642, 0.0127], ["N", 0.3332, 0.4964, 0.0135], ["N", 0.5031, 0.8297, 0.0142], ["N", 0.4985, 0.3314, 0.0117], ["N", 0.6721, 0.6642, 0.0137], ["N", 0.8344, 0.0005, 0.0132], ["N", 0.6665, 0.1632, 0.0118], ["N", 0.8379, 0.4973, 0.0119], ["N", 0.001, 0.8303, 0.0131], ["N", 0.9992, 0.3276, 0.0129], ["Ga", 0.1644, 0.6656, 0.0529], ["Ga", 0.3336, 0.0006, 0.052], ["Ga", 0.1695, 0.168, 0.0527], ["Ga", 0.3337, 0.4981, 0.0532], ["Ga", 0.5016, 0.8346, 0.0535], ["Ga", 0.5002, 0.3326, 0.0514], ["Ga", 0.6677, 0.666, 0.0525], ["Ga", 0.8323, 0.0011, 0.053], ["Ga", 0.6673, 0.1672, 0.0515], ["Ga", 0.8337, 0.4991, 0.0514], ["Ga", 0.9995, 0.8309, 0.053], ["Ga", 0.9993, 0.3327, 0.0519], ["N", 0.0, 0.5, 0.0652], ["N", 0.1667, 0.8333, 0.0652], ["N", 0.0, 0.0, 0.0652], ["N", 0.1667, 0.3333, 0.0652], ["N", 0.3333, 0.6667, 0.0652], ["N", 0.3333, 0.1667, 0.0652], ["N", 0.5, 0.5, 0.0652], ["N", 0.6667, 0.8333, 0.0652], ["N", 0.5, 0.0, 0.0652], ["N", 0.6667, 0.3333, 0.0652], ["N", 0.8333, 0.6667, 0.0652], ["N", 0.8333, 0.1667, 0.0652], ["Ga", 0.0, 0.5, 0.1045], ["Ga", 0.1667, 0.8333, 0.1045], ["Ga", 0.0, 0.0, 0.1045], ["Ga", 0.1667, 0.3333, 0.1045], ["Ga", 0.3333, 0.6667, 0.1045], ["Ga", 0.3333, 0.1667, 0.1045], ["Ga", 0.5, 0.5, 0.1045], ["Ga", 0.6667, 0.8333, 0.1045], ["Ga", 0.5, 0.0, 0.1045], ["Ga", 0.6667, 0.3333, 0.1045], ["Ga", 0.8333, 0.6667, 0.1045], ["Ga", 0.8333, 0.1667, 0.1045], ["N", 0.1667, 0.6667, 0.1174], ["N", 0.3333, 1.0, 0.1174], ["N", 0.1667, 0.1667, 0.1174], ["N", 0.3333, 0.5, 0.1174], ["N", 0.5, 0.8333, 0.1174], ["N", 0.5, 0.3333, 0.1174], ["N", 0.6667, 0.6667, 0.1174], ["N", 0.8333, 1.0, 0.1174], ["N", 0.6667, 0.1667, 0.1174], ["N", 0.8333, 0.5, 0.1174], ["N", 0.0, 0.8333, 0.1174], ["N", 1.0, 0.3333, 0.1174], ["Ga", 0.1667, 0.6667, 0.1568], ["Ga", 0.3333, 1.0, 0.1568], ["Ga", 0.1667, 0.1667, 0.1568], ["Ga", 0.3333, 0.5, 0.1568], ["Ga", 0.5, 0.8333, 0.1568], ["Ga", 0.5, 0.3333, 0.1568], ["Ga", 0.6667, 0.6667, 0.1568], ["Ga", 0.8333, 1.0, 0.1568], ["Ga", 0.6667, 0.1667, 0.1568], ["Ga", 0.8333, 0.5, 0.1568], ["Ga", 0.0, 0.8333, 0.1568], ["Ga", 1.0, 0.3333, 0.1568], ["N", 0.0, 0.5, 0.1697], ["N", 0.1667, 0.8333, 0.1697], ["N", 0.0, 0.0, 0.1697], ["N", 0.1667, 0.3333, 0.1697], ["N", 0.3333, 0.6667, 0.1697], ["N", 0.3333, 0.1667, 0.1697], ["N", 0.5, 0.5, 0.1697], ["N", 0.6667, 0.8333, 0.1697], ["N", 0.5, 0.0, 0.1697], ["N", 0.6667, 0.3333, 0.1697], ["N", 0.8333, 0.6667, 0.1697], ["N", 0.8333, 0.1667, 0.1697], ["Ga", 0.0, 0.5, 0.2091], ["Ga", 0.1667, 0.8333, 0.2091], ["Ga", 0.0, 0.0, 0.2091], ["Ga", 0.1667, 0.3333, 0.2091], ["Ga", 0.3333, 0.6667, 0.2091], ["Ga", 0.3333, 0.1667, 0.2091], ["Ga", 0.5, 0.5, 0.2091], ["Ga", 0.6667, 0.8333, 0.2091], ["Ga", 0.5, 0.0, 0.2091], ["Ga", 0.6667, 0.3333, 0.2091], ["Ga", 0.8333, 0.6667, 0.2091], ["Ga", 0.8333, 0.1667, 0.2091], ["N", 0.1667, 0.6667, 0.222], ["N", 0.3333, 1.0, 0.222], ["N", 0.1667, 0.1667, 0.222], ["N", 0.3333, 0.5, 0.222], ["N", 0.5, 0.8333, 0.222], ["N", 0.5, 0.3333, 0.222], ["N", 0.6667, 0.6667, 0.222], ["N", 0.8333, 1.0, 0.222], ["N", 0.6667, 0.1667, 0.222], ["N", 0.8333, 0.5, 0.222], ["N", 0.0, 0.8333, 0.222], ["N", 1.0, 0.3333, 0.222], ["H", 0.3333, 1.0, 0.2425], ["H", 0.1667, 0.1667, 0.2425], ["H", 0.3333, 0.5, 0.2425], ["H", 0.5, 0.8333, 0.2425], ["H", 0.6667, 0.6667, 0.2425], ["H", 0.6667, 0.1667, 0.2425], ["H", 0.8333, 0.5, 0.2425], ["H", 0.0, 0.8333, 0.2425], ["H", 1.0, 0.3333, 0.2425], ["O", 0.6425, 0.5368, 0.8203], ["Y", 0.2633, 0.5146, 0.7456], ["Y", 0.6558, 0.9815, 0.9413], ["Y", 0.6901, 0.6789, 0.9379], ["La", 0.6642, 0.9459, 0.7503], ["La", 0.6426, 0.3127, 0.8166], ["O", 0.4927, 0.0472, 0.8253], ["La", 0.3959, 0.4494, 0.8056], ["O", 0.028, 0.4833, 0.9619], ["O", 0.5626, 0.6658, 0.6538], ["O", 0.3899, 0.4354, 0.8562], ["La", 0.5016, 0.2026, 0.6322], ["Y", 0.9053, 0.3483, 0.8653], ["O", 0.7547, 0.0936, 0.8627], ["O", 0.8787, 0.8453, 0.6531], ["O", 0.1733, 0.3384, 0.602], ["O", 0.4661, 0.9529, 0.76], ["O", 0.4308, 0.6474, 0.7748], ["O", 0.3314, 0.1456, 0.6027], ["O", 0.6642, 0.3382, 0.9618], ["La", 0.2537, 0.2449, 0.6898], ["O", 0.6996, 0.3362, 0.7713], ["O", 0.698, 0.3607, 0.8657], ["O", 0.3775, 0.9609, 0.6484], ["O", 0.5725, 0.4742, 0.9125], ["O", 0.2239, 0.9993, 0.7638], ["O", 0.3865, 0.145, 0.711], ["O", 0.8844, 0.3514, 0.8181], ["O", 0.3623, 0.4746, 0.7104], ["O", 0.8064, 0.1399, 0.6032], ["La", 0.2953, 0.933, 0.6913], ["O", 0.6888, 0.3536, 0.6048], ["O", 0.1647, 0.8211, 0.9637], ["La", 0.8305, 0.7695, 0.8105], ["O", 0.5066, 0.5359, 0.964], ["O", 0.3078, 0.711, 0.7172], ["La", 0.0901, 0.1139, 0.7604], ["O", 0.8655, 0.6648, 0.8995], ["O", 0.8323, 0.8088, 0.8553], ["O", 0.0664, 0.6983, 0.651], ["O", 0.284, 0.6205, 0.6613], ["O", 0.541, 0.0737, 0.9145], ["O", 0.083, 0.5713, 0.8613], ["La", 0.9234, 0.8553, 0.6962], ["Y", 0.4717, 0.6786, 0.6917], ["Y", 0.8282, 0.9638, 0.8824], ["O", 0.4149, 0.2386, 0.799], ["O", 0.2526, 0.7951, 0.8008], ["Y", 0.2673, 0.7522, 0.6284], ["O", 0.8489, 0.6737, 0.962], ["O", 0.0182, 0.4921, 0.6031], ["O", 0.4547, 0.7804, 0.8557], ["O", 0.0711, 0.2484, 0.6625], ["O", 0.4035, 0.3078, 0.6541], ["O", 0.0022, 0.0783, 0.7154], ["La", 0.1891, 0.219, 0.8741], ["O", 0.6735, 0.8398, 0.9107], ["O", 0.2363, 0.337, 0.7691], ["La", 0.5127, 0.9978, 0.8683], ["O", 0.2769, 0.5674, 0.8223], ["Y", 0.2884, 0.5668, 0.866], ["La", 0.0121, 0.645, 0.9342], ["O", 0.4767, 0.9489, 0.9647], ["La", 0.3605, 0.3587, 0.9378], ["La", 0.2512, 0.0026, 0.8133], ["Y", 0.449, 0.7969, 0.8085], ["La", 0.7175, 0.7798, 0.6207], ["La", 0.8753, 0.1185, 0.8164], ["O", 0.0487, 0.2621, 0.8503], ["O", 0.9986, 0.1214, 0.9056], ["La", 0.3659, 0.4786, 0.6309], ["O", 0.6784, 0.8346, 0.7117], ["O", 0.1944, 0.8238, 0.9062], ["La", 0.2139, 0.7875, 0.754], ["O", 0.9032, 0.3776, 0.9092], ["O", 0.0711, 0.7613, 0.7122], ["Y", 0.021, 0.3054, 0.9341], ["O", 0.1881, 0.0037, 0.8591], ["O", 0.9578, 0.9804, 0.6009], ["O", 0.8486, 0.6803, 0.603], ["O", 0.0002, 0.7231, 0.8249], ["Y", 0.883, 0.5315, 0.6269], ["O", 0.3766, 0.6848, 0.6017], ["O", 0.2247, 0.41, 0.9052], ["Y", 0.3306, 0.9729, 0.9384], ["La", 0.0879, 0.5699, 0.687], ["Y", 0.0834, 0.5776, 0.8141], ["La", 0.4863, 0.1682, 0.7525], ["Y", 0.9858, 0.2897, 0.6248], ["O", 0.7264, 0.162, 0.7285], ["La", 0.0997, 0.9482, 0.6285], ["O", 0.0834, 0.5415, 0.7685], ["O", 0.8342, 0.1574, 0.9604], ["O", 0.0257, 0.3826, 0.7197], ["Y", 0.0472, 0.7746, 0.8698], ["O", 0.6874, 0.8945, 0.8004], ["O", 0.1756, 0.8318, 0.5998], ["La", 0.8894, 0.1906, 0.694], ["O", 0.3327, 0.1511, 0.9596], ["O", 0.5409, 0.5407, 0.6015], ["O", 0.1474, 0.0005, 0.6758], ["O", 0.0141, 0.0111, 0.8032], ["La", 0.6527, 0.5537, 0.869], ["O", 0.175, 0.3206, 0.964], ["O", 0.8984, 0.3807, 0.6582], ["La", 0.6774, 0.3238, 0.9191], ["O", 0.8914, 0.1506, 0.7707], ["O", 0.6815, 0.8335, 0.9651], ["Y", 0.8856, 0.3347, 0.7571]]}, "structure_after_r2scan": {"lattice_angstrom": [[9.567, 5.524, 0.0], [-9.567, 5.524, 0.0], [0.0, 0.0, 49.684]], "sites_fractional": [["Ga", 0.0023, 0.4994, 0.5657], ["Ga", 0.1658, 0.8323, 0.5638], ["Ga", 0.9954, 0.0005, 0.5653], ["Ga", 0.1654, 0.3335, 0.5659], ["Ga", 0.3337, 0.6655, 0.5661], ["Ga", 0.33, 0.1671, 0.5662], ["Ga", 0.5022, 0.5036, 0.5666], ["Ga", 0.6684, 0.8364, 0.5551], ["Ga", 0.4999, 0.0043, 0.5577], ["Ga", 0.6689, 0.3409, 0.5681], ["Ga", 0.8392, 0.672, 0.5658], ["Ga", 0.828, 0.1638, 0.5669], ["N", 0.1686, 0.6654, 0.5518], ["N", 0.3326, 0.0019, 0.551], ["N", 0.1645, 0.1665, 0.5523], ["N", 0.3348, 0.501, 0.5523], ["N", 0.4989, 0.8353, 0.5508], ["N", 0.5002, 0.3353, 0.5533], ["N", 0.6698, 0.6689, 0.5513], ["N", 0.8328, 0.0048, 0.5502], ["N", 0.6665, 0.1727, 0.5524], ["N", 0.8353, 0.5028, 0.5527], ["N", 0.0013, 0.8367, 0.5513], ["N", 0.9962, 0.3302, 0.5524], ["Ga", 0.1662, 0.6656, 0.5129], ["Ga", 0.3309, 0.0006, 0.5118], ["Ga", 0.1666, 0.1672, 0.5133], ["Ga", 0.3332, 0.4993, 0.5133], ["Ga", 0.4971, 0.8318, 0.5108], ["Ga", 0.5002, 0.3333, 0.5138], ["Ga", 0.6671, 0.6634, 0.5118], ["Ga", 0.8368, 0.004, 0.5113], ["Ga", 0.6695, 0.1706, 0.5125], ["Ga", 0.8339, 0.5002, 0.5135], ["Ga", 0.9996, 0.8336, 0.5127], ["Ga", 0.0002, 0.3335, 0.5134], ["N", 0.0, 0.5, 0.4996], ["N", 0.1667, 0.8333, 0.4996], ["N", 0.0, 0.0, 0.4996], ["N", 0.1667, 0.3333, 0.4996], ["N", 0.3333, 0.6667, 0.4996], ["N", 0.3333, 0.1667, 0.4996], ["N", 0.5, 0.5, 0.4996], ["N", 0.6667, 0.8333, 0.4996], ["N", 0.5, 0.0, 0.4996], ["N", 0.6667, 0.3333, 0.4996], ["N", 0.8333, 0.6667, 0.4996], ["N", 0.8333, 0.1667, 0.4996], ["Ga", 0.0, 0.5, 0.4602], ["Ga", 0.1667, 0.8333, 0.4602], ["Ga", 0.0, 0.0, 0.4602], ["Ga", 0.1667, 0.3333, 0.4602], ["Ga", 0.3333, 0.6667, 0.4602], ["Ga", 0.3333, 0.1667, 0.4602], ["Ga", 0.5, 0.5, 0.4602], ["Ga", 0.6667, 0.8333, 0.4602], ["Ga", 0.5, 0.0, 0.4602], ["Ga", 0.6667, 0.3333, 0.4602], ["Ga", 0.8333, 0.6667, 0.4602], ["Ga", 0.8333, 0.1667, 0.4602], ["N", 0.1667, 0.6667, 0.4473], ["N", 0.3333, 1.0, 0.4473], ["N", 0.1667, 0.1667, 0.4473], ["N", 0.3333, 0.5, 0.4473], ["N", 0.5, 0.8333, 0.4473], ["N", 0.5, 0.3333, 0.4473], ["N", 0.6667, 0.6667, 0.4473], ["N", 0.8333, 1.0, 0.4473], ["N", 0.6667, 0.1667, 0.4473], ["N", 0.8333, 0.5, 0.4473], ["N", 0.0, 0.8333, 0.4473], ["N", 1.0, 0.3333, 0.4473], ["Ga", 0.1667, 0.6667, 0.4079], ["Ga", 0.3333, 1.0, 0.4079], ["Ga", 0.1667, 0.1667, 0.4079], ["Ga", 0.3333, 0.5, 0.4079], ["Ga", 0.5, 0.8333, 0.4079], ["Ga", 0.5, 0.3333, 0.4079], ["Ga", 0.6667, 0.6667, 0.4079], ["Ga", 0.8333, 1.0, 0.4079], ["Ga", 0.6667, 0.1667, 0.4079], ["Ga", 0.8333, 0.5, 0.4079], ["Ga", 0.0, 0.8333, 0.4079], ["Ga", 1.0, 0.3333, 0.4079], ["N", 0.0, 0.5, 0.395], ["N", 0.1667, 0.8333, 0.395], ["N", 0.0, 0.0, 0.395], ["N", 0.1667, 0.3333, 0.395], ["N", 0.3333, 0.6667, 0.395], ["N", 0.3333, 0.1667, 0.395], ["N", 0.5, 0.5, 0.395], ["N", 0.6667, 0.8333, 0.395], ["N", 0.5, 0.0, 0.395], ["N", 0.6667, 0.3333, 0.395], ["N", 0.8333, 0.6667, 0.395], ["N", 0.8333, 0.1667, 0.395], ["Ga", 0.0, 0.5, 0.3556], ["Ga", 0.1667, 0.8333, 0.3556], ["Ga", 0.0, 0.0, 0.3556], ["Ga", 0.1667, 0.3333, 0.3556], ["Ga", 0.3333, 0.6667, 0.3556], ["Ga", 0.3333, 0.1667, 0.3556], ["Ga", 0.5, 0.5, 0.3556], ["Ga", 0.6667, 0.8333, 0.3556], ["Ga", 0.5, 0.0, 0.3556], ["Ga", 0.6667, 0.3333, 0.3556], ["Ga", 0.8333, 0.6667, 0.3556], ["Ga", 0.8333, 0.1667, 0.3556], ["N", 0.1667, 0.6667, 0.3427], ["N", 0.3333, 1.0, 0.3427], ["N", 0.1667, 0.1667, 0.3427], ["N", 0.3333, 0.5, 0.3427], ["N", 0.5, 0.8333, 0.3427], ["N", 0.5, 0.3333, 0.3427], ["N", 0.6667, 0.6667, 0.3427], ["N", 0.8333, 1.0, 0.3427], ["N", 0.6667, 0.1667, 0.3427], ["N", 0.8333, 0.5, 0.3427], ["N", 0.0, 0.8333, 0.3427], ["N", 1.0, 0.3333, 0.3427], ["H", 0.3333, 1.0, 0.3222], ["H", 0.1667, 0.1667, 0.3222], ["H", 0.3333, 0.5, 0.3222], ["H", 0.5, 0.8333, 0.3222], ["H", 0.6667, 0.6667, 0.3222], ["H", 0.6667, 0.1667, 0.3222], ["H", 0.8333, 0.5, 0.3222], ["H", 0.0, 0.8333, 0.3222], ["H", 1.0, 0.3333, 0.3222], ["Ga", 0.0004, 0.4956, 0.998], ["Ga", 0.1658, 0.8321, 1.0], ["Ga", 0.9994, 0.9991, 0.0064], ["Ga", 0.1613, 0.3305, 0.0002], ["Ga", 0.3331, 0.6659, 0.0063], ["Ga", 0.3344, 0.1657, 0.9971], ["Ga", 0.5026, 0.5047, 1.0], ["Ga", 0.6684, 0.8301, 0.0005], ["Ga", 0.4953, 0.9947, 0.0003], ["Ga", 0.6658, 0.3338, 0.998], ["Ga", 0.8327, 0.6635, 0.9988], ["Ga", 0.8313, 0.1674, 0.9981], ["N", 0.1653, 0.665, 0.0132], ["N", 0.3316, 0.0004, 0.0127], ["N", 0.1688, 0.1658, 0.0127], ["N", 0.3305, 0.4971, 0.0134], ["N", 0.5018, 0.8311, 0.014], ["N", 0.497, 0.3335, 0.0119], ["N", 0.6696, 0.6661, 0.0136], ["N", 0.8334, 0.0019, 0.0131], ["N", 0.6635, 0.1639, 0.012], ["N", 0.8356, 0.499, 0.0121], ["N", 0.9986, 0.8313, 0.0132], ["N", 0.9961, 0.3298, 0.0131], ["Ga", 0.1645, 0.6658, 0.0526], ["Ga", 0.3333, 0.001, 0.0517], ["Ga", 0.1693, 0.1681, 0.0524], ["Ga", 0.3334, 0.4984, 0.0528], ["Ga", 0.5015, 0.8346, 0.0531], ["Ga", 0.4999, 0.3329, 0.0512], ["Ga", 0.6675, 0.6663, 0.0522], ["Ga", 0.8321, 0.0012, 0.0526], ["Ga", 0.6667, 0.1672, 0.0513], ["Ga", 0.8333, 0.4994, 0.0512], ["Ga", 0.9992, 0.8311, 0.0527], ["Ga", 0.9987, 0.3329, 0.0518], ["N", 0.0, 0.5, 0.0652], ["N", 0.1667, 0.8333, 0.0652], ["N", 0.0, 0.0, 0.0652], ["N", 0.1667, 0.3333, 0.0652], ["N", 0.3333, 0.6667, 0.0652], ["N", 0.3333, 0.1667, 0.0652], ["N", 0.5, 0.5, 0.0652], ["N", 0.6667, 0.8333, 0.0652], ["N", 0.5, 0.0, 0.0652], ["N", 0.6667, 0.3333, 0.0652], ["N", 0.8333, 0.6667, 0.0652], ["N", 0.8333, 0.1667, 0.0652], ["Ga", 0.0, 0.5, 0.1045], ["Ga", 0.1667, 0.8333, 0.1045], ["Ga", 0.0, 0.0, 0.1045], ["Ga", 0.1667, 0.3333, 0.1045], ["Ga", 0.3333, 0.6667, 0.1045], ["Ga", 0.3333, 0.1667, 0.1045], ["Ga", 0.5, 0.5, 0.1045], ["Ga", 0.6667, 0.8333, 0.1045], ["Ga", 0.5, 0.0, 0.1045], ["Ga", 0.6667, 0.3333, 0.1045], ["Ga", 0.8333, 0.6667, 0.1045], ["Ga", 0.8333, 0.1667, 0.1045], ["N", 0.1667, 0.6667, 0.1174], ["N", 0.3333, 1.0, 0.1174], ["N", 0.1667, 0.1667, 0.1174], ["N", 0.3333, 0.5, 0.1174], ["N", 0.5, 0.8333, 0.1174], ["N", 0.5, 0.3333, 0.1174], ["N", 0.6667, 0.6667, 0.1174], ["N", 0.8333, 1.0, 0.1174], ["N", 0.6667, 0.1667, 0.1174], ["N", 0.8333, 0.5, 0.1174], ["N", 0.0, 0.8333, 0.1174], ["N", 1.0, 0.3333, 0.1174], ["Ga", 0.1667, 0.6667, 0.1568], ["Ga", 0.3333, 1.0, 0.1568], ["Ga", 0.1667, 0.1667, 0.1568], ["Ga", 0.3333, 0.5, 0.1568], ["Ga", 0.5, 0.8333, 0.1568], ["Ga", 0.5, 0.3333, 0.1568], ["Ga", 0.6667, 0.6667, 0.1568], ["Ga", 0.8333, 1.0, 0.1568], ["Ga", 0.6667, 0.1667, 0.1568], ["Ga", 0.8333, 0.5, 0.1568], ["Ga", 0.0, 0.8333, 0.1568], ["Ga", 1.0, 0.3333, 0.1568], ["N", 0.0, 0.5, 0.1697], ["N", 0.1667, 0.8333, 0.1697], ["N", 0.0, 0.0, 0.1697], ["N", 0.1667, 0.3333, 0.1697], ["N", 0.3333, 0.6667, 0.1697], ["N", 0.3333, 0.1667, 0.1697], ["N", 0.5, 0.5, 0.1697], ["N", 0.6667, 0.8333, 0.1697], ["N", 0.5, 0.0, 0.1697], ["N", 0.6667, 0.3333, 0.1697], ["N", 0.8333, 0.6667, 0.1697], ["N", 0.8333, 0.1667, 0.1697], ["Ga", 0.0, 0.5, 0.2091], ["Ga", 0.1667, 0.8333, 0.2091], ["Ga", 0.0, 0.0, 0.2091], ["Ga", 0.1667, 0.3333, 0.2091], ["Ga", 0.3333, 0.6667, 0.2091], ["Ga", 0.3333, 0.1667, 0.2091], ["Ga", 0.5, 0.5, 0.2091], ["Ga", 0.6667, 0.8333, 0.2091], ["Ga", 0.5, 0.0, 0.2091], ["Ga", 0.6667, 0.3333, 0.2091], ["Ga", 0.8333, 0.6667, 0.2091], ["Ga", 0.8333, 0.1667, 0.2091], ["N", 0.1667, 0.6667, 0.222], ["N", 0.3333, 1.0, 0.222], ["N", 0.1667, 0.1667, 0.222], ["N", 0.3333, 0.5, 0.222], ["N", 0.5, 0.8333, 0.222], ["N", 0.5, 0.3333, 0.222], ["N", 0.6667, 0.6667, 0.222], ["N", 0.8333, 1.0, 0.222], ["N", 0.6667, 0.1667, 0.222], ["N", 0.8333, 0.5, 0.222], ["N", 0.0, 0.8333, 0.222], ["N", 1.0, 0.3333, 0.222], ["H", 0.3333, 1.0, 0.2425], ["H", 0.1667, 0.1667, 0.2425], ["H", 0.3333, 0.5, 0.2425], ["H", 0.5, 0.8333, 0.2425], ["H", 0.6667, 0.6667, 0.2425], ["H", 0.6667, 0.1667, 0.2425], ["H", 0.8333, 0.5, 0.2425], ["H", 0.0, 0.8333, 0.2425], ["H", 1.0, 0.3333, 0.2425], ["O", 0.6162, 0.5459, 0.8204], ["Y", 0.2391, 0.5244, 0.7454], ["Y", 0.6466, 0.987, 0.9411], ["Y", 0.6855, 0.6857, 0.9367], ["La", 0.6413, 0.9594, 0.7503], ["La", 0.6156, 0.3196, 0.8176], ["O", 0.4679, 0.0609, 0.8264], ["La", 0.3702, 0.4593, 0.8055], ["O", 0.0237, 0.4923, 0.962], ["O", 0.546, 0.6858, 0.6535], ["O", 0.3668, 0.4471, 0.8567], ["La", 0.4849, 0.2159, 0.6332], ["Y", 0.8828, 0.3601, 0.8656], ["O", 0.7323, 0.1013, 0.8634], ["O", 0.8612, 0.832, 0.6528], ["O", 0.1626, 0.3433, 0.6023], ["O", 0.4408, 0.964, 0.7599], ["O", 0.4026, 0.6574, 0.7749], ["O", 0.3198, 0.1452, 0.6024], ["O", 0.6591, 0.3397, 0.9622], ["La", 0.2319, 0.2546, 0.6908], ["O", 0.672, 0.3404, 0.7719], ["O", 0.6765, 0.3728, 0.8666], ["O", 0.3745, 0.9745, 0.6495], ["O", 0.5533, 0.4777, 0.9126], ["O", 0.1911, 0.0029, 0.7654], ["O", 0.36, 0.1549, 0.7127], ["O", 0.8584, 0.3632, 0.8194], ["O", 0.3409, 0.4888, 0.7103], ["O", 0.8005, 0.1387, 0.6027], ["La", 0.2805, 0.9471, 0.6922], ["O", 0.6785, 0.3529, 0.605], ["O", 0.1549, 0.8228, 0.9639], ["La", 0.8042, 0.7816, 0.811], ["O", 0.4995, 0.5414, 0.9642], ["O", 0.2889, 0.7241, 0.7165], ["La", 0.0646, 0.1246, 0.7612], ["O", 0.8459, 0.6843, 0.9027], ["O", 0.804, 0.81, 0.856], ["O", 0.0602, 0.7078, 0.6497], ["O", 0.2683, 0.6249, 0.6611], ["O", 0.525, 0.0781, 0.9149], ["O", 0.0576, 0.583, 0.8619], ["La", 0.9073, 0.8664, 0.6965], ["Y", 0.4545, 0.6919, 0.6922], ["Y", 0.8065, 0.9698, 0.8822], ["O", 0.3849, 0.2476, 0.8], ["O", 0.2288, 0.8051, 0.8014], ["Y", 0.268, 0.7661, 0.6294], ["O", 0.8384, 0.6746, 0.9623], ["O", 0.0048, 0.4917, 0.6028], ["O", 0.4281, 0.7852, 0.8556], ["O", 0.0556, 0.2589, 0.6628], ["O", 0.3876, 0.3226, 0.6552], ["O", 0.9856, 0.0903, 0.7155], ["La", 0.1644, 0.2296, 0.8745], ["O", 0.6545, 0.8436, 0.9104], ["O", 0.2169, 0.3489, 0.7681], ["La", 0.4894, 0.0022, 0.8687], ["O", 0.2487, 0.5754, 0.8225], ["Y", 0.2612, 0.5747, 0.8659], ["La", 0.9992, 0.6494, 0.9336], ["O", 0.4661, 0.9471, 0.9647], ["La", 0.345, 0.3679, 0.938], ["La", 0.2198, 0.0076, 0.8145], ["Y", 0.4232, 0.8043, 0.8085], ["La", 0.7048, 0.7812, 0.6206], ["La", 0.8487, 0.1302, 0.8167], ["O", 0.0269, 0.2774, 0.851], ["O", 0.9707, 0.13, 0.9061], ["La", 0.3514, 0.4901, 0.6318], ["O", 0.6587, 0.8472, 0.7122], ["O", 0.1778, 0.8321, 0.9063], ["La", 0.1898, 0.7968, 0.7542], ["O", 0.8857, 0.3893, 0.9101], ["O", 0.0491, 0.7713, 0.7122], ["Y", 0.0049, 0.3128, 0.9342], ["O", 0.1539, 0.0121, 0.8607], ["O", 0.948, 0.9794, 0.6005], ["O", 0.8418, 0.6828, 0.6025], ["O", 0.9809, 0.7409, 0.8257], ["Y", 0.8743, 0.5364, 0.627], ["O", 0.3708, 0.6946, 0.6018], ["O", 0.2049, 0.4173, 0.9066], ["Y", 0.3179, 0.9748, 0.9386], ["La", 0.0738, 0.5814, 0.6871], ["Y", 0.0577, 0.5903, 0.8144], ["La", 0.4544, 0.1783, 0.7548], ["Y", 0.9732, 0.2938, 0.6252], ["O", 0.7088, 0.1736, 0.7277], ["La", 0.0842, 0.9409, 0.6288], ["O", 0.056, 0.5536, 0.7688], ["O", 0.8246, 0.1594, 0.9611], ["O", 0.0065, 0.3963, 0.72], ["Y", 0.02, 0.7853, 0.8706], ["O", 0.6632, 0.9036, 0.801], ["O", 0.1741, 0.8354, 0.5997], ["La", 0.8692, 0.2037, 0.6941], ["O", 0.3254, 0.1569, 0.9595], ["O", 0.5301, 0.5426, 0.6022], ["O", 0.1313, 0.0102, 0.6751], ["O", 0.9863, 0.0228, 0.8045], ["La", 0.622, 0.5615, 0.8687], ["O", 0.1574, 0.3182, 0.9641], ["O", 0.8829, 0.3882, 0.658], ["La", 0.6568, 0.3283, 0.9188], ["O", 0.8673, 0.1644, 0.771], ["O", 0.68, 0.8418, 0.9645], ["Y", 0.8599, 0.3465, 0.7568]]}, "definitions": "The barrier for holes is the channel's valence edge less the insulator's, and that for electrons is the insulator's conduction edge less the channel's. By our own rule, the glass's valence edge passes over one filled level for every 20 anions, which in oxides usually puts it 0.2 to 0.7 eV under the highest, and with nitrogen can put it further. Its conduction edge passes over up to as many empty levels that are spread over fewer than ten atoms.", "run_times": ["r²SCAN and HSE06 on the channel's crystal (4 atoms): 11 s on 16 vCPUs (Intel Xeon).", "melt, quench and vibrations of the glass with PET-MAD, 6 runs (95 atoms): 1,026 to 1,241 s each on 4 vCPUs (AMD EPYC, Intel Xeon).", "r²SCAN relaxation of the glass in the DFT code, 6 runs (95 atoms): 117 to 526 s each on 16 vCPUs (AMD EPYC).", "levels of the glass in the DFT code, once with HSE06 and twice with dielectric-dependent PBE0, 6 runs (95 atoms): 269 to 451 s each on 16 vCPUs (AMD EPYC).", "melt and quench of the insulator on the channel with PET-MAD, 10 runs (277 atoms): 645 to 2,089 s each on 16 vCPUs (AMD EPYC, Intel Xeon).", "r²SCAN relaxation of the stack in the DFT code, 10 runs (367 atoms): 422 to 1,436 s each on 16 vCPUs (AMD EPYC, Intel Xeon)."]}